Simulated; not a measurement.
{"formula": "C16H20N2OS", "space_group": "P-1", "property": "relaxed structure and formation energy", "method": {"name": "r²SCAN+rVV10", "program": "dft", "known_error": "On molecular and organic crystals with hydrogen in our tests, none with a Hubbard U, it put 14 formation energies 0.1 eV per atom below their measured enthalpies, and made volumes 5% too small, on average. Its competing phases and elements may have used any of our builds. Put on one zero, their energies agreed within 0.13 meV per atom in nine of ten, but about one magnetic run in fifty ended in another state."}, "notes": ["The hull is built from a list of measured and predicted phases of these elements, in the same method. Most of those were relaxed by a learned potential and then loosely by DFT, which in a few left the potential's cell as it was.", "The formation energy leaves out zero-point energy, which matters with so much hydrogen, and in our tests those of compounds rich in N–H bonds lay 0.06 to 0.19 eV per atom below their measured enthalpies.", "The cohesive energy is relative to free atoms, and not to free molecules.", "An organic compound can lie far above the hull and still keep, since its bonds change only over high barriers.", "The groups are judged by their atoms' distances, and leave out bonds to metals.", "A label such as C1 counts that element's sites, in the structure's order.", "The formation energy is relative to graphite, H₂ molecules, O₂ molecules, N₂ molecules and orthorhombic S₈.", "Our list of phases has no other structure of this formula, so none was compared.", "In a crystal of molecules, the gap in r²SCAN+rVV10 was typically 35 to 45% narrower than by G₀W₀ in our tests."], "caution": "Some of these results are doubtful; see the notes after them.", "values": {"formation_energy_eV_per_atom": -0.133, "energy_above_hull_meV_per_atom": 131, "cohesive_energy_eV_per_atom": 4.77, "band_gap_eV": 3.29, "gap_is_direct": false, "least_direct_gap_eV": 3.37, "density_g_per_cm3": 1.3, "volume_Å3_per_atom": 9.18, "magnetic_order": "none", "covalent_groups_of_non_metals_per_formula_unit": {"C16H20N2OS": 1}, "dimensions_of_bonding": 0, "is_polar": false, "nearest_neighbours_Å": {"H–N": 1.05, "C–H": 1.08, "C–O": 1.25, "C–N": 1.31, "C–C": 1.37, "C–S": 1.74}, "neighbours": {"C1, C3, C10, C11 and C12": "1 H at 1.08 to 1.09 Å and 2 C at 1.37 to 1.42 Å (C–C–C 120 to 122°)", "C2": "2 H at 1.09 and 1.10 Å (107° apart) and 2 C at 1.50 and 1.51 Å (C–C–C 112°)", "C4 and C13": "3 C at 1.39 to 1.51 Å", "C5": "1 N at 1.36 Å and 2 C at 1.37 and 1.50 Å", "C6, C15 and C16": "3 H at 1.09 to 1.10 Å and 1 C at 1.50 to 1.53 Å", "C7": "2 N at 1.31 and 1.36 Å (124° apart) and 1 S at 1.74 Å", "C8": "1 H at 1.09 Å and 3 C (1 at 1.52 and 2 at 1.53 Å)", "C9": "2 H at 1.09 and 1.10 Å (109° apart), 1 C at 1.53 Å and 1 S at 1.82 Å (C–C–S 116°)", "C14": "1 O at 1.25 Å, 1 N at 1.39 Å and 1 C at 1.42 Å", "H1, H2, H3, H4, H5, H6, H7, H8, H9, H10, H11, H12, H14, H15, H16, H17, H18, H19 and H20": "1 C at 1.08 to 1.10 Å", "H13": "1 N at 1.05 Å, facing 1 O at 1.70 Å (N–H···O 177°)", "O": "1 C at 1.25 Å", "N1": "2 C at 1.31 and 1.36 Å (117° apart)", "N2": "1 H at 1.05 Å and 2 C at 1.36 and 1.39 Å (C–N–C 122°)", "S": "2 C at 1.74 and 1.82 Å (101° apart)"}, "lowest_mixture_of_other_formulas": [{"formula": "C", "share_of_atoms": 0.338}, {"formula": "CH4", "space_group": "I-43m", "share_of_atoms": 0.312, "formation_energy_eV_per_atom": -0.258, "structure_is_from": "the Materials Project"}, {"formula": "(NH4)2S", "space_group": "Fm-3m", "share_of_atoms": 0.275, "formation_energy_eV_per_atom": -0.377, "structure_is_from": "OQMD"}, {"formula": "H2O", "space_group": "R-3", "share_of_atoms": 0.075, "formation_energy_eV_per_atom": -1.067, "structure_is_from": "the Materials Project"}], "energy_above_that_mixture_meV_per_atom": 131}, "structure": {"cell": {"a": 6.808, "b": 8.374, "c": 14.2, "alpha": 92.33, "beta": 90.45, "gamma": 114.7}, "sites": [["C", "2i", -0.0071, 0.1137, 0.3706], ["C", "2i", 0.0317, 0.1568, 0.1062], ["C", "2i", 0.0645, 0.8989, 0.7244], ["C", "2i", 0.0953, 0.1653, 0.2087], ["C", "2i", 0.0873, 0.7312, 0.9121], ["C", "2i", 0.099, 0.7192, 0.4053], ["C", "2i", 0.1117, 0.4728, 0.8773], ["C", "2i", 0.2054, 0.6594, 0.3259], ["C", "2i", 0.2202, 0.7603, 0.2371], ["C", "2i", 0.2092, 0.1889, 0.3997], ["C", "2i", 0.2643, 0.789, 0.9725], ["C", "2i", 0.3115, 0.2385, 0.2388], ["C", "2i", 0.3719, 0.2504, 0.3338], ["C", "2i", 0.3725, 0.6791, 0.9879], ["C", "2i", 0.3945, 0.6735, 0.6352], ["C", "2i", 0.4338, 0.6872, 0.3559], ["H", "2i", 0.0584, 0.2874, 0.617], ["H", "2i", 0.0707, 0.9789, 0.9178], ["H", "2i", 0.1313, 0.9359, 0.5774], ["H", "2i", 0.0759, 0.6388, 0.4664], ["H", "2i", 0.1115, 0.5192, 0.308], ["H", "2i", 0.1763, 0.202, 0.0632], ["H", "2i", 0.2008, 0.8561, 0.4276], ["H", "2i", 0.2336, 0.9585, 0.7471], ["H", "2i", 0.2522, 0.1985, 0.4742], ["H", "2i", 0.3113, 0.727, 0.1829], ["H", "2i", 0.2991, 0.9025, 0.2535], ["H", "2i", 0.3228, 0.9167, 1.0092], ["H", "2i", 0.3613, 0.4339, 0.9438], ["H", "2i", 0.2874, 0.6325, 0.6948], ["H", "2i", 0.3545, 0.5591, 0.5866], ["H", "2i", 0.4367, 0.2881, 0.187], ["H", "2i", 0.3567, 0.7692, 0.5978], ["H", "2i", 0.4288, 0.6118, 0.4175], ["H", "2i", 0.5139, 0.6461, 0.2997], ["H", "2i", 0.4672, 0.1735, 0.6252], ["O", "2i", 0.4671, 0.2851, 0.9583], ["N", "2i", 0.0075, 0.571, 0.8653], ["N", "2i", 0.2882, 0.5204, 0.9355], ["S", "2i", 0.0362, 0.2694, 0.8169]], "relaxed_in": "r²SCAN+rVV10", "before_relaxation": {"source": "a measured one from the Crystallography Open Database", "space_group": "P-1", "cell": {"a": 7.246, "b": 8.566, "c": 14.191, "alpha": 91.42, "beta": 91.63, "gamma": 114.41}, "sites": [["C", "2i", 0.005, 0.126, 0.3687], ["C", "2i", 0.0157, 0.1675, 0.1048], ["C", "2i", 0.055, 0.8845, 0.7253], ["C", "2i", 0.081, 0.1753, 0.2063], ["C", "2i", 0.101, 0.7232, 0.9126], ["C", "2i", 0.107, 0.717, 0.396], ["C", "2i", 0.116, 0.4675, 0.8804], ["C", "2i", 0.204, 0.6702, 0.3162], ["C", "2i", 0.209, 0.7652, 0.2272], ["C", "2i", 0.21, 0.196, 0.3941], ["C", "2i", 0.2736, 0.7823, 0.9666], ["C", "2i", 0.284, 0.2422, 0.2341], ["C", "2i", 0.35, 0.2528, 0.3278], ["C", "2i", 0.377, 0.674, 0.9818], ["C", "2i", 0.424, 0.672, 0.6446], ["C", "2i", 0.425, 0.707, 0.3439], ["H", "2i", 0.0263, 0.3051, 0.622], ["H", "2i", 0.0674, 0.948, 0.9135], ["H", "2i", 0.0937, 0.9136, 0.5848], ["H", "2i", 0.1143, 0.6544, 0.4484], ["H", "2i", 0.1307, 0.5492, 0.3023], ["H", "2i", 0.1337, 0.2083, 0.0686], ["H", "2i", 0.1836, 0.8372, 0.4101], ["H", "2i", 0.1949, 0.9343, 0.7423], ["H", "2i", 0.2547, 0.2038, 0.4584], ["H", "2i", 0.2775, 0.728, 0.1817], ["H", "2i", 0.2834, 0.8835, 0.2421], ["H", "2i", 0.3251, 0.8952, 0.9943], ["H", "2i", 0.3532, 0.4429, 0.9378], ["H", "2i", 0.3599, 0.7328, 0.679], ["H", "2i", 0.3619, 0.553, 0.6672], ["H", "2i", 0.3824, 0.2817, 0.1878], ["H", "2i", 0.3988, 0.6692, 0.5813], ["H", "2i", 0.4354, 0.6507, 0.3988], ["H", "2i", 0.4851, 0.6674, 0.2929], ["H", "2i", 0.4953, 0.1724, 0.6469], ["O", "2i", 0.4661, 0.2879, 0.9683], ["N", "2i", 0.0156, 0.5639, 0.8695], ["N", "2i", 0.2895, 0.5182, 0.9336], ["S", "2i", 0.0371, 0.266, 0.8249]]}}, "measured": ["The calculation began from the structure of COD 2005286 (Ettorre et al., Acta Crystallographica C, 1996, doi:10.1107/S0108270196006117)."], "notes_on_the_results": {"notes": ["DFT reaches this structure both by itself and after a learned potential has taken the relaxation's first steps. No distortion of lower symmetry was looked for, except any that an order of spins or orbitals brings, so the crystal may be unstable against one.", "Its volume ends 8% smaller and its cell's a ends 6% shorter than in the measured structure from which it began. The calculation leaves out thermal and zero-point expansion.", "The strongest bonds, judged by their lengths, form separate C₁₆H₂₀ON₂S groups, and the shortest contact between those is H–O at 1.70 Å. Between atoms other than H it is O–N at 2.74 Å.", "No moments survive from a start with parallel spins.", "The band gap is indirect, from the zone-boundary point k = (0, 0.5, 0) to the zone-boundary point k = (0.5, 0, −0.5). The least direct gap lies at the zone-boundary point k = (0.5, 0, −0.5). Here k is in the reciprocal axes of the conventional cell."]}, "run_times": {"relaxation_and_ground_state": ["The learned potential PET-MAD, first guess at the structure, which DFT may not use (80 atoms): 53 s on 4 vCPUs (AMD EPYC).", "r²SCAN+rVV10 single point, 2 runs (80 atoms, 18 k-points, spin-polarised): 19 to 20 s each on 16 vCPUs (AMD EPYC).", "r²SCAN+rVV10 relaxation, 5 runs (80 atoms): from 13 s (12 k-points, 2 steps) to 56 s (18 k-points, 18 steps) on 16 vCPUs (AMD EPYC), summing to 2.7 min.", "r²SCAN+rVV10 single point with band energies, 2 runs (80 atoms, 18 k-points): 26 s (bands at 59 k-points) and 36 s (bands at 96 k-points) on 16 vCPUs (AMD EPYC).", "Together these used 74 vCPU-minutes."]}}